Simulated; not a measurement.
{"material": "amorphous SiO₂/largely crystalline HfO₂ with an oxide layer of 50% Ba and 50% Sr", "family": "dipole layers between amorphous silica and largely crystalline hafnia", "design": {"dopant": "Ba", "codopant": "Sr", "share": 50}, "added_cations_1e14_per_cm2": {"Ba": 3.63, "Sr": 3.63}, "method": "Learned potentials made this structure. NEP89 quenched the two films, and PET-MAD relaxed them, and then, with every mass set to 25 u, melted the middle of the stack at 5000 K, held it at 3200 K for 4.5 ps, cooled it to 1400 K in 9 ps and then to 100 K, and relaxed it. r²SCAN at 500 eV (PAW, Γ point, dipole correction) then relaxed it for up to 12 steps, towards 0.12 eV/Å. Atoms tagged 0 stayed where the potentials put them, and those tagged 2 moved as one body. The undoped stacks' and crystalline oxides' values were calculated beforehand in the DFT code, with the same PAW files. A threshold shift is the vacuum step of a blank, which is the same stack with a layer of HfO₂, less this stack's.", "check_against_measurements": "This method missed its check: for six elements, differences between mean shifts were 0.32 V off, where 0.25 was allowed and predicting no change gives 0.44. That supports a large change's direction, and not its size. The other quantities are unchecked. No measured shift was compared for Ba. Measured with Sr alone, in other stacks: the most negative of five caps of unknown dose (Kirsch et al., Applied Physics Letters, 2008), whose shifts were 0.25 to 0.6 V in size (Sivasubramani et al., VLSI Symposium 2007).", "limits": "There is no silicon channel, gate metal or fixed charge, and the layer was put at the interface by hand. The potentials have no explicit long-range electrostatics. PET-MAD's energies favour large dipoles more than r²SCAN's do, so it probably exaggerates differences between layers. The slab's free faces can set its gap. The melt's height is fixed by an assumed volume for each oxide, which the added thickness mostly repeats.", "note": "This is one small glass. Its step scatters from glass to glass by 0.6 to 1.2 V, depending on the layer, so only the mean of many is a prediction. A state's shares are as the DFT code divides it among the atoms, and another division would give other shares.", "zero_of_the_shifts": "The blank only adds HfO₂ to HfO₂, which should shift nothing, yet its vacuum step lies 0.26 ± 0.05 V from that of the stack with no layer, for an unknown cause. So the zero of these shifts is unsure by about that much, and those from the blank were mostly more negative than the measured ones.", "threshold_shift_of_all_cells_V": {"mean": -1.174, "standard_error": 0.09, "cells": 127, "mean_from_the_stack_with_no_layer": -0.912}, "r2SCAN": {"vacuum_step_hafnia_less_silica_eV": -0.368, "slab_gap_eV": 4.242, "highest_filled_state_shares": {"Si": 0.0, "O": 0.93, "Hf": 0.05, "Sr": 0.0, "Ba": 0.0}, "lowest_empty_state_shares": {"Si": 0.01, "O": 0.45, "Hf": 0.48, "Sr": 0.02, "Ba": 0.03}, "threshold_shift_V": -1.714, "largest_force_left_eV_per_angstrom": 0.685, "dopants": {"Ba": {"effective_coordination_number": 5.85, "oxygen_bond_angstrom": 2.74, "share_of_its_oxygens_on_Si": 0.67, "share_of_its_oxygens_on_Hf": 0.67}, "Sr": {"effective_coordination_number": 5.4, "oxygen_bond_angstrom": 2.533, "share_of_its_oxygens_on_Si": 0.43, "share_of_its_oxygens_on_Hf": 0.7}}, "Si_O_Si_bridges": 40, "oxygens_on_one_Si": 16, "O_O_bonds": 0}, "structure_from_the_learned_potentials": {"cell_angstrom": [10.5, 10.5, 29.0], "elements": "Si Si Si O O Si O Si O O O O O Si O Si O Si O O O Si O O Si O O O O O Si Si Si O Si Si O Si O O O O Si O Si O O O O O Si Si O O O Si Si O O O Si O O Si O O O O O O O O Hf O O O Hf O O O O O O O O O O O Hf Hf O O O O Hf O Hf Hf Hf Hf Hf O O O O Hf O Hf O Hf Hf O O O O Hf O O Hf O Hf Hf Hf O O Hf Hf O Hf Hf O O O O Hf O O O O O O O O O O Sr Ba Sr O Sr Ba Sr O O O Ba Ba O O O", "tags": "1000001001111010101000100000111111001100000110100011111111101111011010001222122122122221111112211121212112121222112111222112211122122121112212211111111111111111", "positions_angstrom": [[3.818, 4.89, 11.302], [4.351, 6.326, 8.623], [2.448, 8.462, 7.774], [2.838, 4.144, 5.934], [7.627, 9.33, 5.076], [5.653, 1.527, 7.524], [5.095, 0.891, 8.867], [7.677, 0.293, 5.771], [6.146, 0.677, 6.204], [0.924, 3.521, 13.84], [9.459, 6.009, 12.029], [3.889, 6.112, 10.168], [6.806, 0.754, 11.684], [7.079, 5.138, 5.876], [0.131, 8.479, 13.84], [1.261, 4.443, 6.184], [0.973, 6.222, 9.882], [0.442, 7.311, 6.125], [4.601, 9.731, 10.649], [1.574, 8.473, 6.391], [0.241, 3.421, 5.383], [9.214, 2.897, 5.699], [8.084, 3.59, 11.212], [8.537, 1.519, 5.04], [8.112, 7.9, 5.706], [5.745, 7.101, 8.465], [7.882, 7.853, 7.327], [10.353, 6.924, 7.576], [9.527, 4.602, 9.273], [2.568, 9.737, 13.85], [0.928, 7.783, 10.403], [1.693, 8.396, 13.398], [8.705, 7.164, 11.168], [1.772, 8.13, 11.758], [7.291, 6.694, 8.316], [4.309, 4.074, 6.613], [7.816, 7.832, 12.363], [8.869, 0.683, 17.802], [3.362, 9.729, 8.122], [4.557, 2.524, 6.925], [8.149, 4.062, 5.315], [8.451, 0.153, 7.189], [8.473, 1.536, 8.057], [9.872, 8.193, 10.63], [3.853, 10.496, 9.423], [7.405, 5.312, 7.468], [1.531, 8.567, 9.124], [3.285, 7.091, 7.688], [7.002, 2.208, 8.127], [9.685, 7.836, 5.272], [5.336, 0.197, 11.795], [9.352, 3.316, 10.295], [7.895, 6.706, 9.809], [2.868, 5.287, 12.514], [0.184, 3.168, 11.204], [4.075, 10.075, 14.442], [2.949, 1.989, 11.204], [9.059, 1.815, 9.552], [4.406, 1.566, 11.819], [4.376, 4.826, 8.047], [0.475, 2.495, 12.672], [5.319, 4.676, 11.832], [1.872, 1.698, 12.339], [0.17, 5.572, 8.632], [0.984, 4.418, 7.804], [2.696, 0.987, 9.946], [3.251, 3.484, 10.623], [9.368, 2.627, 7.297], [7.701, 10.445, 18.736], [7.318, 6.586, 5.142], [1.026, 5.926, 5.546], [5.529, 4.662, 5.687], [0.715, 9.868, 19.725], [3.719, 6.396, 22.137], [6.207, 1.15, 23.896], [3.72, 9.895, 22.139], [0.18, 2.92, 19.637], [6.249, 6.396, 21.94], [1.002, 6.392, 21.961], [8.372, 7.887, 15.365], [6.206, 4.647, 23.894], [3.407, 1.142, 23.957], [8.211, 0.843, 16.32], [8.646, 8.144, 23.96], [0.961, 4.642, 23.917], [6.206, 8.152, 23.89], [8.976, 2.889, 22.145], [10.343, 1.08, 20.386], [6.736, 8.726, 19.332], [7.334, 6.408, 16.479], [0.984, 6.551, 18.755], [3.738, 6.326, 18.227], [9.276, 2.21, 18.338], [6.248, 9.903, 21.936], [2.258, 6.393, 23.54], [2.45, 7.214, 14.205], [9.196, 6.716, 13.933], [4.482, 4.854, 17.092], [10.094, 1.141, 22.44], [4.293, 8.091, 17.031], [7.499, 9.894, 23.524], [6.483, 4.724, 17.41], [1.003, 9.894, 21.959], [2.328, 8.488, 20.065], [8.999, 6.309, 17.608], [2.258, 2.892, 23.54], [3.067, 4.409, 15.701], [10.091, 4.641, 22.442], [5.142, 6.383, 15.891], [7.499, 6.394, 23.527], [2.258, 9.893, 23.541], [8.976, 9.892, 22.143], [6.43, 7.868, 17.587], [4.901, 9.727, 18.235], [6.251, 2.892, 21.937], [3.43, 2.959, 19.716], [4.578, 1.266, 20.322], [2.281, 0.551, 19.275], [7.499, 2.89, 23.526], [3.406, 8.143, 23.956], [4.838, 4.646, 22.421], [1.937, 5.198, 14.292], [9.603, 6.503, 19.482], [1.003, 2.887, 21.958], [3.722, 2.894, 22.141], [2.543, 6.352, 19.916], [3.786, 9.922, 19.873], [2.058, 4.45, 20.232], [4.836, 8.147, 22.419], [4.839, 1.145, 22.42], [7.677, 5.52, 14.597], [0.962, 8.145, 23.917], [8.645, 4.64, 23.958], [7.694, 7.112, 19.797], [10.092, 8.143, 22.442], [9.638, 4.605, 20.22], [10.072, 8.284, 20.316], [4.315, 2.96, 17.911], [0.963, 1.145, 23.917], [8.649, 1.14, 23.959], [2.52, 8.788, 17.028], [8.976, 6.393, 22.148], [3.405, 4.645, 23.955], [5.004, 8.253, 20.328], [10.226, 10.204, 17.902], [0.39, 7.862, 16.555], [5.325, 6.995, 13.327], [5.823, 1.122, 17.13], [1.661, 2.865, 18.415], [6.076, 2.899, 10.388], [7.677, 3.224, 13.583], [6.991, 4.523, 19.845], [4.656, 4.487, 20.251], [0.179, 5.914, 14.949], [4.158, 0.969, 15.211], [8.368, 10.091, 13.809], [1.868, 1.71, 16.22], [4.804, 8.928, 15.309], [5.122, 9.881, 13.163], [9.755, 1.65, 13.244]]}, "structure_after_r2SCAN": {"cell_angstrom": [10.5, 10.5, 29.0], "elements": "Si Si Si O O Si O Si O O O O O Si O Si O Si O O O Si O O Si O O O O O Si Si Si O Si Si O Si O O O O Si O Si O O O O O Si Si O O O Si Si O O O Si O O Si O O O O O O O O Hf O O O Hf O O O O O O O O O O O Hf Hf O O O O Hf O Hf Hf Hf Hf Hf O O O O Hf O Hf O Hf Hf O O O O Hf O O Hf O Hf Hf Hf O O Hf Hf O Hf Hf O O O O Hf O O O O O O O O O O Sr Ba Sr O Sr Ba Sr O O O Ba Ba O O O", "tags": "1000001001111010101000100000111111001100000110100011111111101111011010001222122122122221111112211121212112121222112111222112211122122121112212211111111111111111", "positions_angstrom": [[3.792, 4.936, 11.215], [4.351, 6.326, 8.623], [2.448, 8.462, 7.774], [2.838, 4.144, 5.934], [7.627, 9.33, 5.076], [5.653, 1.527, 7.524], [5.08, 0.89, 8.854], [7.677, 0.293, 5.771], [6.146, 0.677, 6.204], [0.588, 3.632, 13.598], [9.416, 6.129, 12.016], [3.803, 6.204, 10.136], [6.841, 0.568, 11.486], [7.079, 5.138, 5.876], [-0.071, 8.555, 13.79], [1.261, 4.443, 6.184], [0.905, 6.238, 9.888], [0.442, 7.311, 6.125], [4.503, 9.721, 10.625], [1.574, 8.473, 6.391], [0.241, 3.421, 5.383], [9.214, 2.897, 5.699], [8.391, 3.434, 11.531], [8.537, 1.519, 5.04], [8.112, 7.9, 5.706], [5.745, 7.101, 8.465], [7.882, 7.853, 7.327], [10.353, 6.924, 7.576], [9.555, 4.516, 9.348], [2.388, 9.784, 13.668], [0.834, 7.814, 10.344], [1.489, 8.449, 13.336], [8.651, 7.232, 11.116], [1.617, 8.158, 11.716], [7.291, 6.694, 8.316], [4.309, 4.074, 6.613], [7.693, 7.915, 12.249], [8.43, 0.851, 17.642], [3.362, 9.729, 8.122], [4.557, 2.524, 6.925], [8.149, 4.062, 5.315], [8.451, 0.153, 7.189], [8.473, 1.536, 8.057], [9.777, 8.256, 10.506], [3.81, 10.536, 9.405], [7.405, 5.312, 7.468], [1.5, 8.58, 9.092], [3.285, 7.091, 7.688], [7.002, 2.208, 8.127], [9.685, 7.836, 5.272], [5.324, 0.217, 11.671], [9.469, 3.209, 10.376], [7.895, 6.642, 9.789], [2.857, 5.274, 12.466], [0.398, 2.853, 11.037], [3.848, 10.182, 14.311], [3.039, 2.098, 11.098], [9.009, 1.789, 9.566], [4.55, 1.672, 11.562], [4.376, 4.826, 8.047], [0.638, 2.344, 12.584], [5.316, 4.787, 11.668], [2.205, 1.878, 12.454], [0.142, 5.54, 8.648], [0.984, 4.418, 7.804], [2.655, 1.04, 9.916], [3.23, 3.576, 10.476], [9.368, 2.627, 7.297], [7.201, 10.677, 18.554], [7.318, 6.586, 5.142], [1.026, 5.926, 5.546], [5.529, 4.662, 5.687], [0.149, 9.974, 19.669], [3.1, 6.579, 22.027], [5.587, 1.333, 23.786], [3.1, 10.079, 22.028], [-0.263, 3.095, 19.536], [5.629, 6.58, 21.829], [0.382, 6.575, 21.85], [8.115, 8.067, 15.289], [5.586, 4.831, 23.783], [2.788, 1.325, 23.846], [7.842, 1.095, 16.132], [8.027, 8.327, 23.849], [0.342, 4.826, 23.806], [5.587, 8.336, 23.779], [8.356, 3.072, 22.034], [9.874, 1.256, 20.263], [6.255, 8.9, 19.189], [6.971, 6.605, 16.36], [0.532, 6.757, 18.679], [3.281, 6.508, 18.027], [8.918, 2.362, 18.142], [5.629, 10.086, 21.825], [1.639, 6.576, 23.429], [2.188, 7.236, 14.146], [8.937, 6.897, 13.861], [4.123, 5.034, 16.948], [9.474, 1.324, 22.329], [3.912, 8.237, 16.841], [6.88, 10.077, 23.414], [6.139, 4.927, 17.324], [0.383, 10.077, 21.848], [1.821, 8.551, 20.098], [8.619, 6.422, 17.492], [1.638, 3.075, 23.429], [2.779, 4.549, 15.554], [9.471, 4.824, 22.332], [4.834, 6.524, 15.761], [6.88, 6.577, 23.416], [1.638, 10.076, 23.43], [8.356, 10.075, 22.032], [6.036, 8.096, 17.417], [4.426, 9.878, 18.105], [5.631, 3.075, 21.826], [2.96, 3.198, 19.615], [3.834, 1.408, 20.212], [1.726, 0.282, 18.812], [6.879, 3.074, 23.415], [2.787, 8.326, 23.846], [4.218, 4.829, 22.31], [1.683, 5.254, 14.124], [9.157, 6.639, 19.368], [0.384, 3.071, 21.847], [3.102, 3.078, 22.03], [2.166, 6.49, 19.81], [3.25, 10.003, 19.736], [1.458, 4.622, 20.015], [4.217, 8.33, 22.308], [4.219, 1.329, 22.309], [7.403, 5.716, 14.52], [0.343, 8.328, 23.806], [8.025, 4.824, 23.847], [7.194, 7.263, 19.615], [9.472, 8.327, 22.331], [9.102, 4.759, 20.114], [9.468, 8.448, 20.212], [4.022, 3.22, 17.933], [0.343, 1.328, 23.806], [8.029, 1.323, 23.848], [2.145, 8.968, 16.676], [8.357, 6.576, 22.037], [2.786, 4.828, 23.844], [4.505, 8.386, 20.183], [9.705, 10.286, 17.78], [0.06, 7.831, 16.496], [5.143, 7.032, 13.2], [5.418, 1.34, 17.011], [1.315, 2.745, 18.466], [6.372, 2.944, 10.558], [8.647, 3.421, 14.217], [6.42, 4.831, 19.772], [4.003, 4.876, 20.171], [-0.15, 5.882, 14.832], [3.81, 1.012, 15.184], [8.154, 10.216, 13.625], [1.449, 1.152, 16.358], [4.527, 8.97, 15.126], [5.007, 10.116, 13.125], [10.115, 1.299, 13.217]]}, "run_times": ["melt and quench of 2 cells with the learned potential PET-MAD, 64 runs (160 atoms): 2,020 to 5,320 s each on 4 vCPUs (AMD EPYC, Intel Xeon).", "r²SCAN relaxation, 127 runs (160 atoms): 115 to 1,219 s each on 16 vCPUs (AMD EPYC, Intel Xeon).", "HSE06 single point, 4 runs (160 atoms): 393 to 486 s each on 16 vCPUs (AMD EPYC)."]}